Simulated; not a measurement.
{"formula": "CaCu(SeO3)2", "space_group": "C2/c", "property": "infrared spectrum", "method": {"name": "r²SCAN, from the harmonic vibrations at Γ and the Born charges, with those charges from Berry phases, and with the electronic permittivity in HSE06", "program": "dft", "known_error": "In our tests of r²SCAN on 200 measured infrared and Raman lines of 41 crystals, half of the frequencies were within 1.6% and nine in ten within 7%, soft ones worst, but no intensity was compared with a measurement; none of those tests was on a magnet."}, "notes": ["In our tests HSE06's electronic permittivity was 5% below the measured one in MnO, and 7 to 25% below PBEsol+U's in four oxides.", "By symmetry, the optical modes are 13Ag + 14Bg, seen in Raman spectra alone; and 15Au + 15Bu, seen in infrared spectra alone.", "Only a few kinds of bond are examined in naming a mode's motion, so it may also stretch others.", "The magnetic order has less symmetry than the atoms, and the modes are averaged over its domains, so any splitting that it causes is left out.", "The lines are at their harmonic, transverse frequencies. Stability away from Γ wasn't calculated. Intensities are areas, averaged over directions and for a mole of the formula as it's written. A relative one has the largest as 100, and is null where symmetry forbids the line. Brackets give the direction of the field that is absorbed. Only the main shares of the kinetic energy are given.", "The remaining notes are on the crystal's structure and ground state.", "r²SCAN binds monovalent Cu in oxides too weakly against divalent Cu and the metal, by about 0.1 eV for each Cu atom in our test against measurement. So it makes Cu₂O unstable against CuO and Cu, though the real one is stable.", "r²SCAN can choose the wrong magnetic order, or give one to a crystal that really has none."], "caution": "The crystal's structure or ground state is in some doubt; see the notes after the results.", "values": {"infrared_active_lines": 30, "strongest_line_cm-1": 646, "its_intensity_km_per_mol": 1775, "total_intensity_km_per_mol": 5274, "highest_polar_longitudinal_frequency_cm-1": 877, "lines": [{"frequency_cm-1": 50, "symmetry": "Bg", "relative_intensity": null, "raman_active": true, "kinetic_energy": "Se 45%, O 36%, Ca 19%", "motion": "shifts SeO₃ groups"}, {"frequency_cm-1": 59, "symmetry": "Au (∥ b)", "relative_intensity": 0, "raman_active": false, "kinetic_energy": "Se 46%, Cu 31%, O 24%", "motion": "shifts SeO₃ groups"}, {"frequency_cm-1": 73, "symmetry": "Bu (⊥ b)", "relative_intensity": 0, "raman_active": false, "kinetic_energy": "Se 44%, Cu 28%, O 28%", "motion": "shifts SeO₃ groups"}, {"frequency_cm-1": 79, "symmetry": "Ag", "relative_intensity": null, "raman_active": true, "kinetic_energy": "Se 51%, O 25%, Ca 24%", "motion": "shifts SeO₃ groups"}, {"frequency_cm-1": 91, "symmetry": "Ag", "relative_intensity": null, "raman_active": true, "kinetic_energy": "Se 54%, O 45%", "motion": "shifts SeO₃ groups"}, {"frequency_cm-1": 91, "symmetry": "Au (∥ b)", "relative_intensity": 0, "raman_active": false, "kinetic_energy": "Se 60%, O 28%", "motion": "shifts SeO₃ groups"}, {"frequency_cm-1": 115, "symmetry": "Bg", "relative_intensity": null, "raman_active": true, "kinetic_energy": "Se 62%, O 27%", "motion": "shifts SeO₃ groups"}, {"frequency_cm-1": 125, "symmetry": "Bg", "relative_intensity": null, "raman_active": true, "kinetic_energy": "Se 64%, O 35%", "motion": "shifts SeO₃ groups"}, {"frequency_cm-1": 127, "symmetry": "Bu (⊥ b)", "relative_intensity": 0, "raman_active": false, "kinetic_energy": "Cu 47%, Ca 28%, O 21%"}, {"frequency_cm-1": 129, "symmetry": "Au (∥ b)", "relative_intensity": 0, "raman_active": false, "kinetic_energy": "O 51%, Cu 37%"}, {"frequency_cm-1": 129, "symmetry": "Ag", "relative_intensity": null, "raman_active": true, "kinetic_energy": "Se 65%, O 33%", "motion": "shifts SeO₃ groups"}, {"frequency_cm-1": 150, "symmetry": "Au (∥ b)", "relative_intensity": 2, "raman_active": false, "kinetic_energy": "O 33%, Ca 31%, Cu 30%"}, {"frequency_cm-1": 154, "symmetry": "Bu (⊥ b)", "relative_intensity": 3, "raman_active": false, "kinetic_energy": "O 48%, Cu 19%, Ca 19%"}, {"frequency_cm-1": 156, "symmetry": "Bg", "relative_intensity": null, "raman_active": true, "kinetic_energy": "Ca 50%, O 37%"}, {"frequency_cm-1": 168, "symmetry": "Ag", "relative_intensity": null, "raman_active": true, "kinetic_energy": "O 69%, Ca 23%", "motion": "turns SeO₃ groups"}, {"frequency_cm-1": 170, "symmetry": "Au (∥ b)", "relative_intensity": 4, "raman_active": false, "kinetic_energy": "Cu 42%, Ca 31%, Se 19%"}, {"frequency_cm-1": 178, "symmetry": "Bu (⊥ b)", "relative_intensity": 7, "raman_active": false, "kinetic_energy": "Ca 37%, Cu 30%, Se 25%"}, {"frequency_cm-1": 182, "symmetry": "Ag", "relative_intensity": null, "raman_active": true, "kinetic_energy": "Ca 44%, O 34%, Se 21%"}, {"frequency_cm-1": 186, "symmetry": "Bg", "relative_intensity": null, "raman_active": true, "kinetic_energy": "O 63%, Ca 27%", "motion": "turns SeO₃ groups"}, {"frequency_cm-1": 197, "symmetry": "Bu (⊥ b)", "relative_intensity": 0, "raman_active": false, "kinetic_energy": "O 57%, Cu 22%, Se 19%", "motion": "turns SeO₃ groups"}, {"frequency_cm-1": 205, "symmetry": "Au (∥ b)", "relative_intensity": 0, "raman_active": false, "kinetic_energy": "O 51%, Cu 18%, Ca 16%", "motion": "turns SeO₃ groups"}, {"frequency_cm-1": 224, "symmetry": "Bu (⊥ b)", "relative_intensity": 16, "raman_active": false, "kinetic_energy": "Ca 67%, O 23%"}, {"frequency_cm-1": 225, "symmetry": "Ag", "relative_intensity": null, "raman_active": true, "kinetic_energy": "O 91%", "motion": "turns SeO₃ groups"}, {"frequency_cm-1": 234, "symmetry": "Au (∥ b)", "relative_intensity": 1, "raman_active": false, "kinetic_energy": "O 82%", "motion": "turns SeO₃ groups"}, {"frequency_cm-1": 254, "symmetry": "Bg", "relative_intensity": null, "raman_active": true, "kinetic_energy": "Ca 58%, O 37%"}, {"frequency_cm-1": 259, "symmetry": "Bg", "relative_intensity": null, "raman_active": true, "kinetic_energy": "O 93%", "motion": "turns SeO₃ groups"}, {"frequency_cm-1": 263, "symmetry": "Bu (⊥ b)", "relative_intensity": 2, "raman_active": false, "kinetic_energy": "O 55%, Ca 21%, Cu 17%", "motion": "turns SeO₃ groups"}, {"frequency_cm-1": 281, "symmetry": "Au (∥ b)", "relative_intensity": 14, "raman_active": false, "kinetic_energy": "Cu 48%, O 44%"}, {"frequency_cm-1": 283, "symmetry": "Ag", "relative_intensity": null, "raman_active": true, "kinetic_energy": "O 77%, Se 21%", "motion": "turns SeO₃ groups"}, {"frequency_cm-1": 284, "symmetry": "Bg", "relative_intensity": null, "raman_active": true, "kinetic_energy": "O 49%, Ca 29%, Se 22%"}, {"frequency_cm-1": 295, "symmetry": "Bu (⊥ b)", "relative_intensity": 1, "raman_active": false, "kinetic_energy": "O 60%, Cu 32%"}, {"frequency_cm-1": 306, "symmetry": "Bu (⊥ b)", "relative_intensity": 7, "raman_active": false, "kinetic_energy": "O 46%, Cu 35%, Se 17%"}, {"frequency_cm-1": 318, "symmetry": "Au (∥ b)", "relative_intensity": 0, "raman_active": false, "kinetic_energy": "O 50%, Cu 29%, Se 20%"}, {"frequency_cm-1": 381, "symmetry": "Ag", "relative_intensity": null, "raman_active": true, "kinetic_energy": "O 90%", "motion": "bends SeO₃ groups"}, {"frequency_cm-1": 382, "symmetry": "Bg", "relative_intensity": null, "raman_active": true, "kinetic_energy": "O 91%", "motion": "bends SeO₃ groups"}, {"frequency_cm-1": 383, "symmetry": "Bu (⊥ b)", "relative_intensity": 3, "raman_active": false, "kinetic_energy": "O 89%", "motion": "bends SeO₃ groups"}, {"frequency_cm-1": 387, "symmetry": "Au (∥ b)", "relative_intensity": 13, "raman_active": false, "kinetic_energy": "O 88%", "motion": "bends SeO₃ groups"}, {"frequency_cm-1": 430, "symmetry": "Ag", "relative_intensity": null, "raman_active": true, "kinetic_energy": "O 91%", "motion": "bends SeO₃ groups"}, {"frequency_cm-1": 433, "symmetry": "Bg", "relative_intensity": null, "raman_active": true, "kinetic_energy": "O 90%", "motion": "bends SeO₃ groups"}, {"frequency_cm-1": 491, "symmetry": "Au (∥ b)", "relative_intensity": 0, "raman_active": false, "kinetic_energy": "O 81%", "motion": "bends SeO₃ groups"}, {"frequency_cm-1": 492, "symmetry": "Bu (⊥ b)", "relative_intensity": 7, "raman_active": false, "kinetic_energy": "O 81%", "motion": "bends SeO₃ groups"}, {"frequency_cm-1": 524, "symmetry": "Ag", "relative_intensity": null, "raman_active": true, "kinetic_energy": "O 88%", "motion": "bends SeO₃ groups"}, {"frequency_cm-1": 525, "symmetry": "Bg", "relative_intensity": null, "raman_active": true, "kinetic_energy": "O 88%", "motion": "bends SeO₃ groups"}, {"frequency_cm-1": 531, "symmetry": "Bu (⊥ b)", "relative_intensity": 20, "raman_active": false, "kinetic_energy": "O 74%, Cu 16%", "motion": "bends SeO₃ groups"}, {"frequency_cm-1": 555, "symmetry": "Au (∥ b)", "relative_intensity": 0, "raman_active": false, "kinetic_energy": "O 76%", "motion": "bends SeO₃ groups"}, {"frequency_cm-1": 640, "symmetry": "Bu (⊥ b)", "relative_intensity": 14, "raman_active": false, "kinetic_energy": "O 84%, Se 16%", "motion": "stretches Se–O antisymmetrically"}, {"frequency_cm-1": 640, "symmetry": "Ag", "relative_intensity": null, "raman_active": true, "kinetic_energy": "O 84%, Se 16%", "motion": "stretches Se–O antisymmetrically"}, {"frequency_cm-1": 640, "symmetry": "Bg", "relative_intensity": null, "raman_active": true, "kinetic_energy": "O 83%, Se 17%", "motion": "stretches Se–O antisymmetrically"}, {"frequency_cm-1": 646, "symmetry": "Au (∥ b)", "relative_intensity": 100, "raman_active": false, "kinetic_energy": "O 84%, Se 16%", "motion": "stretches Se–O antisymmetrically"}, {"frequency_cm-1": 721, "symmetry": "Bu (⊥ b)", "relative_intensity": 48, "raman_active": false, "kinetic_energy": "O 86%", "motion": "stretches Se–O"}, {"frequency_cm-1": 741, "symmetry": "Au (∥ b)", "relative_intensity": 8, "raman_active": false, "kinetic_energy": "O 88%", "motion": "stretches Se–O"}, {"frequency_cm-1": 742, "symmetry": "Bg", "relative_intensity": null, "raman_active": true, "kinetic_energy": "O 88%", "motion": "stretches Se–O"}, {"frequency_cm-1": 743, "symmetry": "Ag", "relative_intensity": null, "raman_active": true, "kinetic_energy": "O 89%", "motion": "stretches Se–O"}, {"frequency_cm-1": 834, "symmetry": "Bu (⊥ b)", "relative_intensity": 24, "raman_active": false, "kinetic_energy": "O 87%", "motion": "stretches Se–O"}, {"frequency_cm-1": 864, "symmetry": "Au (∥ b)", "relative_intensity": 0, "raman_active": false, "kinetic_energy": "O 84%, Se 16%", "motion": "stretches Se–O"}, {"frequency_cm-1": 864, "symmetry": "Ag", "relative_intensity": null, "raman_active": true, "kinetic_energy": "O 84%, Se 16%", "motion": "stretches Se–O"}, {"frequency_cm-1": 869, "symmetry": "Bg", "relative_intensity": null, "raman_active": true, "kinetic_energy": "O 84%, Se 15%", "motion": "stretches Se–O"}]}, "structure": {"cell": {"a": 7.808, "b": 5.124, "c": 14.175, "beta": 89.73}, "sites": [["Ca", "4e", 0, 0.0669, 0.25], ["Cu", "4a", 0, 0, 0], ["Se", "8f", 0.148, 0.4989, 0.0974], ["O", "8f", 0.0483, 0.2039, 0.6114], ["O", "8f", 0.0272, 0.2926, 0.4135], ["O", "8f", 0.2041, 0.428, 0.2076]], "relaxed_in": "r²SCAN", "starting_structure": "a calculated one from the Open Quantum Materials Database"}, "ground_state": {"method": "r²SCAN", "program": "dft", "energy_above_hull_meV_per_atom": 4, "magnetic_order": "antiferromagnetic"}, "notes_on_the_results": {"notes": ["The Born charges, as means over directions and each element's atoms, are 2.60 for Ca, 1.84 for Cu, 2.79 for Se and −1.67 for O. A line's dipole needn't follow from the mean Born charges, since their principal values run from 1.13 to 2.57 for Cu, from 1.52 to 3.67 for Se and from −3.13 to −0.82 for O.", "The remaining notes are on the crystal's structure and ground state.", "Without a U, the gap in r²SCAN of a compound with moments on an open d shell can be several times too narrow."]}, "run_times": {"this_property": ["r²SCAN finite-difference Γ-point phonons with their ground state (40 atoms, 30 k-points, spin-polarised): 85 min on 16 vCPUs (Intel Xeon).", "r²SCAN single point with Berry-phase polarisation, 61 runs (40 atoms, 48 k-points, spin-polarised): 48 s to 3.6 min each on 16 vCPUs, summing to 1.8 h.", "HSE06 single point (40 atoms, 8 k-points, spin-polarised): 77 s on 16 vCPUs (Intel Xeon).", "HSE06 DFPT permittivity and Born charges with their ground state (40 atoms, 8 k-points, further k-points of its own for the field's response, spin-polarised): 14 min on 32 vCPUs (Intel Xeon).", "Together these used 59 vCPU-hours."]}}